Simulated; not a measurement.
{"formula": "SrWN3", "space_group": "P1", "property": "dielectric response", "method": {"name": "r²SCAN perturbation theory, at 0 K", "program": "our DFT code", "known_error": "In our tests against measurements, in r²SCAN, electronic permittivities over 5, in transition metals' compounds, were typically 16% too high (12 crystals), and static ones under 20 in those compounds were 13% off (10, mostly measured at room temperature)."}, "notes": ["In our tests on crystals that have gaps under 1.5 eV and no Pb or Bi, the electronic permittivity was up to 40% off.", "The indices and the reflectance, at normal incidence, hold well below the gap and above the vibrations, and the polarisability is by Clausius and Mossotti's relation. A single permittivity is a mean over directions, and the single index and the reflectance follow from the mean electronic permittivity. The principal indices are listed lowest first, and the birefringence is their spread.", "Tensors have x along a and y in the plane of a and b, and a Born tensor is that of the atom at its site's listed position, with a row for each direction of the field. An element's sites are numbered in the structure's order.", "The listed frequencies are harmonic, at Γ and transverse, with each degenerate set given once. Stability away from Γ wasn't calculated.", "The static permittivity is for a cell that keeps its shape, so it leaves out any part from a piezoelectric strain.", "The values leave out spin–orbit coupling.", "The remaining notes are on the crystal's structure and ground state.", "The gap in r²SCAN is typically 20 to 30% too narrow, by our tests."], "caution": "Some of these results are doubtful; see the notes after them.", "structure": {"cell": {"a": 3.666, "b": 6.343, "c": 6.63, "alpha": 110.07, "beta": 96.37, "gamma": 91.06}, "sites": [["Sr", "1a", 0, 0, 0], ["Sr", "1a", 0.063, 0.531, 0.4702], ["W", "1a", 0.4754, 0.5088, 0.9824], ["W", "1a", 0.5509, 0.0313, 0.477], ["N", "1a", 0.068, 0.101, 0.4238], ["N", "1a", 0.5142, 0.3341, 0.1436], ["N", "1a", 0.5217, 0.8064, 0.1672], ["N", "1a", 0.5648, 0.8615, 0.6422], ["N", "1a", 0.6461, 0.3712, 0.6832], ["N", "1a", 0.9494, 0.4867, 0.8472]], "relaxed_in": "r²SCAN", "starting_structure": "a calculated one from the Materials Project"}, "values": {"static_permittivity": 16.4, "electronic_permittivity": 7.23, "ionic_permittivity": 9.21, "refractive_index": 2.69, "principal_refractive_indices": [2.338, 2.785, 2.909], "birefringence": 0.571, "reflectance_below_the_gap": 0.21, "electronic_polarisability_Å3_per_formula_unit": 11.6, "static_permittivity_tensor": [[18.1, -1.3, 0.9], [-1.3, 15.4, 3.0], [0.9, 3.0, 15.8]], "electronic_permittivity_tensor": [[8.23, -0.02, 0.41], [-0.02, 6.28, 1.16], [0.41, 1.16, 7.18]], "born_charges_e": [{"site": "Sr1", "mean": 2.64, "tensor": [[2.31, 0.07, 0.23], [-0.05, 3.09, -0.57], [0.08, -0.23, 2.52]]}, {"site": "Sr2", "mean": 2.63, "tensor": [[2.4, -0.12, -0.02], [0.13, 2.87, -0.37], [-0.06, -0.48, 2.61]]}, {"site": "W1", "mean": 4.19, "tensor": [[4.92, -0.17, 0.5], [0.28, 3.64, 0.84], [0.32, 0.8, 4.03]]}, {"site": "W2", "mean": 5.83, "tensor": [[7.52, -0.15, 0.5], [-0.87, 4.19, 1.65], [-0.32, 1.43, 5.76]]}, {"site": "N1", "mean": -3.64, "tensor": [[-6.7, 0.4, -0.3], [0.58, -2.11, -0.16], [-0.06, -0.37, -2.1]]}, {"site": "N2", "mean": -2.23, "tensor": [[-1.7, 0.12, -0.28], [0.02, -3.03, 1.11], [-0.05, 0.77, -1.94]]}, {"site": "N3", "mean": -3.1, "tensor": [[-1.69, -0.05, -0.04], [0.01, -3.38, -2.2], [0.03, -2.25, -4.24]]}, {"site": "N4", "mean": -2.15, "tensor": [[-1.27, 0.1, -0.2], [-0.05, -2.78, 0.72], [-0.05, 0.87, -2.39]]}, {"site": "N5", "mean": -2.23, "tensor": [[-1.57, -0.34, -0.25], [0.62, -1.76, -1.13], [0.98, -1.24, -3.38]]}, {"site": "N6", "mean": -1.93, "tensor": [[-4.21, 0.16, -0.15], [-0.68, -0.73, 0.11], [-0.88, 0.7, -0.86]]}], "infrared_active_frequencies_cm-1": [78, 90, 102, 105, 119, 135, 160, 180, 193, 253, 275, 325, 334, 340, 371, 393, 405, 457, 472, 488, 557, 632, 723, 817, 926, 933, 961], "permittivity_that_each_adds": [0.08, 0.23, 0.42, 0.02, 0.87, 0.49, 1.05, 0.25, 0.18, 0.38, 0.31, 0.17, 0.27, 0.32, 0.9, 0.25, 0.62, 0.03, 0.43, 0.26, 0.18, 0.3, 0.68, 0.24, 0.2, 0.05, 0.04], "other_optical_frequencies_cm-1": [], "highest_polar_longitudinal_frequency_cm-1": 982}, "ground_state": {"method": "r²SCAN", "program": "our DFT code", "energy_above_hull_meV_per_atom": 51, "magnetic_order": "none"}, "notes_on_the_results": {"notes": ["The k-mesh may be coarse for the vibrations. It wasn't refined further, since a small error in their forces would change the static permittivity by under 4%.", "Of the 9.21 that the ions add to the mean permittivity, 1.05 comes from the vibration at 160 cm⁻¹ (kinetic energy 68% Sr and 25% W), 0.90 from that at 371 cm⁻¹ (92% N) and 0.87 from that at 119 cm⁻¹ (52% W and 41% Sr). The lowest vibration that adds 0.1 or more is at 90 cm⁻¹ (60% Sr and 34% W), and adds 0.23. The polar vibrations' mean frequency, weighted by what each adds and taken over inverse squares, is 192 cm⁻¹. That leaves out those under 90 cm⁻¹, which together add only 0.08.", "The lowest optical vibration's kinetic energy is 59% Sr, 24% W and 17% N, and the highest one's 98% N.", "The remaining notes are on the crystal's structure and ground state.", "An estimate puts this formula's other structure higher. It rests on a stored DFT result in VASP's r²SCAN+rVV10, shifted by a fit to the scale of our DFT code's r²SCAN. Only the shift depends on a structure that a learned potential relaxed."]}, "run_times": {"this_property": ["Our DFT code, r²SCAN DFPT Γ-point phonons, permittivity and Born charges with their ground state (10 atoms, 112 k-points, further k-points of its own for the field's response): 2.2 min on 4 vCPUs (Intel Xeon 6975P-C)."]}}